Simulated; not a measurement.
{"formula": "BaCeAuSe3", "space_group": "Cmcm", "property": "electric field gradients and quadrupole couplings", "method": {"name": "r²SCAN+rVV10", "program": "dft", "known_error": "These runs use the DFT code's usual PAW data, as the ground state did."}, "notes": ["The gradients are for atoms at rest. Vzz is the tensor's principal value of largest size. A coupling is the size of eQVzz/h, for the isotope's tabulated quadrupole moment Q (Stone, IAEA, INDC(NDS)-0833, 2021). A site's number counts its element's sites in the structure's order.", "Spin–orbit coupling is left out, which can move the gradients at and beside Ce and Au. In our tests it moved some heavy elements' by next to nothing, and Bi's in Bi₂Se₃ by over half.", "The gradients are those of the magnetic state, whose order, uneven filling of the orbitals or slight distortion can give a site a gradient or an asymmetry that the structure's symmetry forbids. Where it makes a site's atoms differ, the largest is given. An NQR line leaves out the hyperfine field of that order, which would split it.", "The remaining notes are on the crystal's structure and ground state.", "r²SCAN leaves the 4f electron of trivalent Ce at the Fermi level, which can make an insulator a metal. A partly filled 4f shell has several states in r²SCAN, and a calculation can end in one that is up to 0.1 eV per atom above the lowest.", "r²SCAN+rVV10 can choose the wrong magnetic order, or give one to a crystal that really has none."], "caution": "The crystal's structure or ground state is in some doubt; see the notes after the results.", "values": {"sites": {"Ba": {"Vzz_1e21_V_per_m2": -2.12, "asymmetry": 0.7, "isotope": "137Ba", "quadrupole_coupling_size_MHz": 12.1, "highest_NQR_line_MHz": 6.52}, "Ce": {"Vzz_1e21_V_per_m2": null}, "Au": {"Vzz_1e21_V_per_m2": -9.6, "asymmetry": 0.72, "Vzz_axis": "along c", "isotope": "197Au", "quadrupole_coupling_size_MHz": 127, "highest_NQR_line_MHz": 68.8}, "Se1": {"Vzz_1e21_V_per_m2": -15.7, "asymmetry": 0.71}, "Se2": {"Vzz_1e21_V_per_m2": 20.6, "asymmetry": 0.02}}}, "structure": {"cell": {"a": 4.314, "b": 14.122, "c": 10.953}, "sites": [["Ba", "4c", 0, 0.2495, 0.25], ["Ce", "4a", 0, 0, 0], ["Au", "4c", 0, 0.5342, 0.25], ["Se", "4c", 0, 0.9201, 0.25], ["Se", "8f", 0, 0.3579, 0.5574]], "relaxed_in": "r²SCAN+rVV10", "starting_structure": "a calculated one from the Open Quantum Materials Database"}, "ground_state": {"method": "r²SCAN+rVV10", "program": "dft", "energy_above_hull_meV_per_atom": 0, "magnetic_order": "antiferromagnetic", "kind_of_order_is_decided_in_this_method": false}, "notes_on_the_results": {"notes": ["In 10²¹ V/m², Vzz comes out as +2.3 (asymmetry 0.63) at Ce. That isn't given as a value, since the f shell may be partly filled, and this calculation can't be relied on for which of its orbitals are filled.", "By Löwdin's projections in the DFT code, Au's d orbitals hold 9.72 electrons, and dxy + dx²−y² − (dxz + dyz)/2 − dz² is +0.02, with z along the axis of Vzz. These counts move charge from anions to cations, so they compare only between sites with like neighbours, and to about 0.03 electron. A positive imbalance makes Vzz more positive, but uneven p orbitals, which aren't counted, often outweigh it.", "The gradient at Au is less sure than the known error says. Those of linear gold(I) were 11 to 38% too small, and those of square-planar gold(III) up to 1.9 mm/s off, most of all where the measured one is near zero.", "The remaining notes are on the crystal's structure and ground state.", "The magnetic order is undecided, since the states that were compared may fill their orbitals differently.", "Beside the open 4f shell of trivalent Ce, the gap in r²SCAN+rVV10 usually opens at the 4f levels, and one of this size was typically a third of HSE06's in our tests."]}, "run_times": {"this_property": ["r²SCAN+rVV10 single point with electric field gradients (24 atoms, 60 k-points, spin-polarised): 1.7 min on 16 vCPUs (Intel Xeon).", "r²SCAN+rVV10 single point (24 atoms, 60 k-points, spin-polarised): 1.9 min on 16 vCPUs (Intel Xeon).", "Together these used 57 vCPU-minutes."]}}